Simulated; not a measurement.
{"formula": "Pt6Cu3Al", "space_group": "P2_1/m", "property": "plasma frequency and Fermi velocity", "method": {"name": "r²SCAN", "program": "The DFT code and BoltzTraP2 26.3.1", "known_error": "In our tests on 28 metals, its plasma frequencies missed the measured ones by 13% in the median and were mostly too high, most of all in the magnets Fe and FeSn, at 1.7 and 2.6 times the measured."}, "notes": ["BoltzTraP2 interpolated the bands from 11661 irreducible k-points. The sums over the Fermi surface are at 300 K, without spin–orbit coupling. The plasma frequency is Drude's, unscreened. All electrons are taken to have one mean free path λ, which isn't calculated. Correlations that make electrons heavier are left out."], "values": {"plasma_frequency_eV": 3.36, "rms_fermi_velocity_1e5_m_per_s": 3.25, "resistivity_times_mean_free_path_1e-16_ohm_m2": 15.9, "lowest_plasma_frequency_eV": 2.85, "highest_plasma_frequency_eV": 3.91, "resistivity_times_mean_free_path_along_best_axis_1e-16_ohm_m2": 11.5, "resistivity_times_mean_free_path_along_worst_axis_1e-16_ohm_m2": 22.3}, "structure": {"cell": {"a": 8.281, "b": 3.907, "c": 8.694, "beta": 93.99}, "sites": [["Pt", "2e", 0.0426, 0.25, 0.4], ["Pt", "2e", 0.2481, 0.25, 0.9952], ["Pt", "2e", 0.3418, 0.25, 0.2999], ["Pt", "2e", 0.4479, 0.25, 0.6017], ["Pt", "2e", 0.6415, 0.25, 0.1903], ["Pt", "2e", 0.8646, 0.25, 0.8058], ["Cu", "2e", 0.1547, 0.25, 0.6969], ["Cu", "2e", 0.7522, 0.25, 0.4982], ["Cu", "2e", 0.9463, 0.25, 0.1029], ["Al", "2e", 0.5635, 0.25, 0.8894]], "relaxed_in": "r²SCAN", "starting_structure": "a calculated one from the Alexandria database"}, "ground_state": {"method": "r²SCAN", "program": "dft", "energy_above_hull_meV_per_atom": 38, "magnetic_order": "none"}, "notes_on_the_results": {"notes": ["The plasma frequency is 3.91 eV along b, 3.25 at 19° from [10−1] and 2.85 at 21° from [101], with a root mean square of 3.36. On their own k-mesh, these sums have 0.57 states per eV and atom at the Fermi level.", "The resistivity times λ is 11.5 × 10⁻¹⁶ Ω m² along b, 17.6 at 6° from [10−1] and 22.3 at 9° from [101], with a harmonic mean of 15.9."]}, "run_times": {"this_property": ["r²SCAN single point with band energies, 41 runs (20 atoms, 160 k-points): from 33 s (bands at 82 k-points) to 2.4 min (bands at 530 k-points) on 16 vCPUs (Intel Xeon), summing to 63 min.", "BoltzTraP2, band interpolation and Boltzmann transport, 4 runs (20 atoms, 12 bands): from 6 s (82 irreducible k-points) to 14 s (1,452 irreducible k-points) on 4 vCPUs (AMD EPYC), summing to 32 s.", "BoltzTraP2, band interpolation and Boltzmann transport, 2 runs (20 atoms, 12 bands): 61 s (4,097 irreducible k-points) and 11 min (11,661 irreducible k-points) on 32 vCPUs (AMD EPYC).", "Together these used 23 vCPU-hours."]}}